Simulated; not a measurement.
{"formula": "Ti3Pt4In", "space_group": "Pmma", "property": "electric field gradients and quadrupole couplings", "method": {"name": "r²SCAN", "program": "dft", "known_error": "These runs use the DFT code's usual PAW data, as the ground state did."}, "notes": ["The gradients are for atoms at rest. Vzz is the tensor's principal value of largest size. A coupling is the size of eQVzz/h, for the isotope's tabulated quadrupole moment Q (Stone, IAEA, INDC(NDS)-0833, 2021). A site's number counts its element's sites in the structure's order.", "Spin–orbit coupling is left out, which can move the gradients at and beside Pt and In. In our tests it moved some heavy elements' by next to nothing, and Bi's in Bi₂Se₃ by over half.", "The gradients are those of the magnetic state, whose order, uneven filling of the orbitals or slight distortion can give a site a gradient or an asymmetry that the structure's symmetry forbids. Where it makes a site's atoms differ, the largest is given. An NQR line leaves out the hyperfine field of that order, which would split it.", "The remaining notes are on the crystal's structure and ground state.", "r²SCAN can give a metal moments that are too large, or that the real one lacks, and can choose the wrong order."], "caution": "Some of these results are doubtful; see the notes after them.", "structure": {"cell": {"a": 9.267, "b": 5.68, "c": 4.851}, "sites": [["Ti", "2a", 0, 0, 0], ["Ti", "2e", 0.25, 0, 0.3831], ["Ti", "2f", 0.25, 0.5, 0.3964], ["Pt", "4h", 0, 0.2446, 0.5], ["Pt", "4k", 0.25, 0.2432, 0.8737], ["In", "2b", 0, 0.5, 0]], "relaxed_in": "r²SCAN", "starting_structure": "a calculated one from the Alexandria database"}, "values": {"sites": {"Ti1": {"Vzz_1e21_V_per_m2": -2.55, "asymmetry": 0.37, "isotope": "49Ti", "quadrupole_coupling_size_MHz": 15.2, "highest_NQR_line_MHz": 3.22}, "Ti2": {"Vzz_1e21_V_per_m2": -1.39, "asymmetry": 0.29, "isotope": "49Ti", "quadrupole_coupling_size_MHz": 8.29, "highest_NQR_line_MHz": 1.76}, "Ti3": {"Vzz_1e21_V_per_m2": -2.53, "asymmetry": 0.41, "isotope": "49Ti", "quadrupole_coupling_size_MHz": 15.1, "highest_NQR_line_MHz": 3.18}, "Pt1": {"Vzz_1e21_V_per_m2": 5.34, "asymmetry": 0.09, "Vzz_axis": "at 72° to its shortest bond (to Ti)"}, "Pt2": {"Vzz_1e21_V_per_m2": -5.48, "asymmetry": 0.44, "Vzz_axis": "at 24° to its shortest bond (to Ti)"}, "In": {"Vzz_1e21_V_per_m2": -2.45, "asymmetry": 0.55, "isotope": "115In", "quadrupole_coupling_size_MHz": 45.7, "highest_NQR_line_MHz": 7.42}}}, "ground_state": {"method": "r²SCAN", "program": "dft", "energy_above_hull_meV_per_atom": 80, "magnetic_order": "antiferromagnetic"}, "notes_on_the_results": {"notes": ["By Löwdin's projections in the DFT code, Pt1's d orbitals hold 8.97 electrons, and dxy + dx²−y² − (dxz + dyz)/2 − dz² is −0.05, with z along the axis of Vzz; Pt2's d orbitals hold 8.97 electrons, and dxy + dx²−y² − (dxz + dyz)/2 − dz² is +0.02, with z along the axis of Vzz. These counts move charge from anions to cations, so they compare only between sites with like neighbours, and to about 0.03 electron. A positive imbalance makes Vzz more positive, but uneven p orbitals, which aren't counted, often outweigh it.", "The gradient at Pt1 and Pt2 is what is left of large parts that cancel.", "At Ti1, Ti2, Ti3 and In, a coarser mesh of k-points may change the gradient by up to a quarter, or by 0.04 × 10²¹ V/m² where it is small.", "We haven't compared a gradient at Pt1 and Pt2 with measurement, so the known error doesn't cover it."]}, "run_times": {"this_property": ["r²SCAN single point with electric field gradients (32 atoms, 192 k-points, spin-polarised): 5.5 min on 16 vCPUs (Intel Xeon).", "r²SCAN single point with electric field gradients on a coarser k-mesh as a check (32 atoms, 108 k-points, spin-polarised): 76 s on 16 vCPUs (Intel Xeon).", "r²SCAN single point (32 atoms, 192 k-points, spin-polarised): 62 s on 16 vCPUs (AMD EPYC).", "Together these used 2.1 vCPU-hours."]}}